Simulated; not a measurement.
{"formula": "V10Ga6C", "space_group": "P-31m", "property": "electric field gradients and quadrupole couplings", "method": {"name": "r²SCAN", "program": "dft", "known_error": "In our tests on 74 crystals, none a known magnet or with a U, 83 quadrupole couplings lay typically 10% from the measured ones, but small ones can be far off, and in four salts with nearly degenerate d orbitals Fe's Mössbauer splittings were mostly 1.6 to 3 times too large."}, "notes": ["The gradients are for atoms at rest. Vzz is the tensor's principal value of largest size. A coupling is the size of eQVzz/h, for the isotope's tabulated quadrupole moment Q (Stone, IAEA, INDC(NDS)-0833, 2021). A site's number counts its element's sites in the structure's order.", "The gradients are those of the magnetic state, whose order, uneven filling of the orbitals or slight distortion can give a site a gradient or an asymmetry that the structure's symmetry forbids. Where it makes a site's atoms differ, the largest is given. An NQR line leaves out the hyperfine field of that order, which would split it.", "The remaining notes are on the crystal's structure and ground state.", "r²SCAN can give a metal moments that are too large, or that the real one lacks, and can choose the wrong order."], "caution": "Some of these results are doubtful; see the notes after them.", "values": {"sites": {"V1": {"Vzz_1e21_V_per_m2": -4.42, "asymmetry": 0.0, "isotope": "51V", "quadrupole_coupling_size_MHz": 5.56, "highest_NQR_line_MHz": 1.19}, "V2": {"Vzz_1e21_V_per_m2": -4.16, "asymmetry": 0.0, "isotope": "51V", "quadrupole_coupling_size_MHz": 5.23, "highest_NQR_line_MHz": 1.12}, "V3": {"Vzz_1e21_V_per_m2": -2.02, "asymmetry": 0.47, "isotope": "51V", "quadrupole_coupling_size_MHz": 2.54, "highest_NQR_line_MHz": 0.531}, "Ga": {"Vzz_1e21_V_per_m2": -6.85, "asymmetry": 0.75, "Vzz_axis": "at right angles to c", "isotope": "69Ga", "quadrupole_coupling_size_MHz": 28.3, "highest_NQR_line_MHz": 15.4}, "C": {"Vzz_1e21_V_per_m2": -0.31, "asymmetry": 0.0}}}, "structure": {"cell": {"a": 7.316, "c": 4.872}, "sites": [["V", "2c", "1/3", "2/3", 0], ["V", "2d", "1/3", "2/3", 0.5], ["V", "6k", 0.2285, 0, 0.2505], ["Ga", "6k", 0.4024, 0, 0.7475], ["C", "1a", 0, 0, 0]], "relaxed_in": "r²SCAN", "starting_structure": "a calculated one from the Alexandria database"}, "ground_state": {"method": "r²SCAN", "program": "dft", "energy_above_hull_meV_per_atom": 7, "magnetic_order": "ferrimagnetic"}, "notes_on_the_results": {"notes": ["By Löwdin's projections, Ga's p orbital along the axis of Vzz holds 0.97 electrons, and the two across it 0.87 each on average. These counts move charge from anions to cations, so they compare only between sites with like neighbours, and to about 0.03 electron. In our tests an imbalance of under 0.2 electron followed the gradient poorly.", "At V1, V2, V3 and C, a coarser mesh of k-points may change the gradient by up to a quarter, or by 0.04 × 10²¹ V/m² where it is small."]}, "run_times": {"this_property": ["r²SCAN single point with electric field gradients, 2 runs (17 atoms, spin-polarised): 45 s (490 k-points) and 1.9 min (1,053 k-points) on 16 vCPUs (AMD EPYC).", "r²SCAN single point (17 atoms, 490 k-points, spin-polarised): 57 s on 16 vCPUs (AMD EPYC).", "Together these used 58 vCPU-minutes."]}}